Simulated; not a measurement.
{"formula": "YSnF7", "space_group": "P2_1", "property": "point defect", "of": {"defect": "Sn vacancy"}, "method": {"name": "r²SCAN supercell at one k-point, searched from several starting structures in PBEsol, corrected for its size, and set against HSE06's band edges", "program": "VASP 6.6.1, with our DFT code for the band edges and the permittivity, and pydefect 0.10.1 for the correction"}, "notes": ["Charges from +2 to −4 were calculated, in a supercell of 72 atoms whose images lie 10.6 Å apart. There, at one mean-value k-point, away from Γ, VASP relaxed 64 defect structures with PBEsol, and then, with r²SCAN, the best at each charge that the defect held. A relaxation stops, often at its first step in the second functional, once it is predicted to gain under 4 meV more in the first or 8 meV in the second, and that gain is counted. One that runs out of steps may have up to 50 meV left. The size correction (after Kumagai and Oba) uses a static permittivity of 5.9 to 6.6 by axis.", "Each charge's spin was chosen at a k-point that splits degenerate levels, and in PBEsol unless another came close there, so a higher one may be the true one. Only the nearest neighbours are listed, so longer bonds may be left out.", "The remaining notes are on the crystal's structure and ground state.", "A real form can lie above another if it is made at high pressure or temperature. DFT can also misrank two forms, as r²SCAN puts rutile above anatase, and hcp Co above bcc.", "The gap of a halide in r²SCAN is typically 25 to 35% too narrow, by our tests."], "caution": "Some of these results are doubtful; see the notes after them.", "values": {"stable_charges": null, "transition_levels": null, "formation_energy_with_fermi_level_at_valence_band_top_eV": null, "formation_energy_with_fermi_level_in_mid_gap_eV": null}, "structure": {"cell": {"a": 5.962, "b": 5.681, "c": 8.134, "beta": 102.74}, "sites": [["Y", "2a", 0.1563, 0, 0.1884], ["Sn", "2a", 0.3123, -0.0084, 0.7258], ["F", "2a", 0.0553, 0.2149, 0.706], ["F", "2a", 0.0384, 0.2972, 0.0192], ["F", "2a", 0.1074, 0.7143, 0.708], ["F", "2a", 0.2666, 0.9982, 0.4797], ["F", "2a", 0.3691, 0.991, 0.973], ["F", "2a", 0.4546, 0.7439, 0.2591], ["F", "2a", 0.4339, 0.2673, 0.2674]], "relaxed_in": "r²SCAN", "starting_structure": "a measured one from the Crystallography Open Database"}, "ground_state": {"method": "r²SCAN", "program": "our DFT code", "energy_above_hull_meV_per_atom": 8, "magnetic_order": "none"}, "notes_on_the_results": {"notes": ["The band edges are HSE06's, by our DFT code, 7.5 eV apart. Aligned by the mean electrostatic potential, HSE06's valence-band top lies 1.09 eV below r²SCAN's, and its conduction-band bottom 0.34 eV above r²SCAN's, whose gap is 6.07 eV with the supercell's settings. These values leave out spin–orbit coupling, which hardly changes the ground state's gap. Unless it is said below, a deep level stays put while those edges move, so its depth changes by that edge's shift.", "The defect's levels aren't settled, since at a charge of +2, +1 and 0 a run didn't finish or didn't settle, and at a charge of −2 and −4 the whole cell rearranged. Started from the same rearrangement, the perfect supercell falls by 0.27 eV in PBEsol, so at the search's rough settings the crystal itself isn't stable.", "The study goes on without counting those runs of the defect, so none of the numbers below is settled. That leaves no calculated state at a charge of +2 and −4, though one there may be stable. It may lie far lower, so any formation energy below may be far too high, and any charge beyond those that were calculated is a guess. Started from the distortion around one of the defect's states, the perfect supercell falls by 0.27 eV in PBEsol, and each state's energy may hold a gain of that kind. As the Fermi level rises through the gap, the defect's charge goes from +1 to 0, then −1, then −2, then −3. (+1/0) lies 0.89 eV above the valence-band top and 6.61 eV below the conduction-band bottom. (0/−1) lies 3.20 eV above the valence-band top and 4.30 eV below the conduction-band bottom. (−1/−2) lies 3.61 eV above the valence-band top and 3.89 eV below the conduction-band bottom. (−2/−3) lies 3.68 eV above the valence-band top and 3.83 eV below the conduction-band bottom.", "At a charge of −3, with one unpaired electron and 83% of the atoms' spin on two F, one F atom nearby moves 1.8 Å away from the site, and then has 1 Sn at 2.13 Å, 1 Y at 2.23 Å and 3 F at 2.36 to 2.52 Å, while 3 other F atoms move 0.9 to 1.1 Å. At a charge of −2, one F atom nearby moves 1.9 Å away from the site, and then has 1 Sn at 2.12 Å, 1 Y at 2.23 Å and 3 F at 2.35 to 2.51 Å, while 3 other F atoms move 1.0 to 1.1 Å, and two F have formed a bond of 1.62 Å. At a charge of −1, with one unpaired electron and 96% of the atoms' spin on two F, one F atom nearby moves 2.3 Å, and then has 1 F at 1.68 Å, while one other F atom moves 1.7 Å away from the site. At a charge of 0, with two unpaired electrons and 97% of the atoms' spin on four F, one F atom nearby moves 1.8 Å, and then has 1 F at 1.44 Å, while one other F atom moves 1.0 Å. At a charge of +1, with one unpaired electron and 74% of the atoms' spin on three F, one F atom nearby moves 2.0 Å, into the empty site, and then has 2 F at 1.66 to 1.78 Å.", "Formation energy, not settled: 6.07 eV with the Fermi level in mid-gap (5.95 eV at the valence-band top and −5.18 eV at the conduction-band bottom), under the conditions of growth that favour the defect most, with a chemical potential, counted from the element at 0 K, of −9.28 eV for Sn, in equilibrium with F₂ gas at 1000 K and 1 bar and solid YF₃ from the Materials Project. Under the conditions that favour it least, it costs 8.26 eV more. Where the energy is below zero, the defect would form until it had moved the Fermi level.", "At a charge of −2 the defect can capture an electron from the conduction-band bottom, which frees 3.83 eV. Its luminescence isn't settled, since its levels aren't, so these numbers are only for information. The atoms then move, by 6.0 amu^½ Å in mass-weighted distance, and give 3.79 eV to phonons, so the emission peaks at 0.03 eV. Of that relaxation, 0.54 eV is the correction for the cell's size, mostly for the ions' polarisation beyond it. The motion and its forces are only those within the cell. By the forces that set off that motion, the phonons' mean energy is 56 meV, and so the Huang–Rhys factor is 68. That makes the band 1.08 eV wide at half its height in the cold, and 1.22 eV at 300 K. The two states' parabolas cross 0.00 eV up, which is the classical barrier to capture without light. Any error in HSE06's gap passes into these energies.", "At a charge of +2, +1, 0, −1, −2 and −4 at least one starting structure didn't settle, or rearranged the whole cell, and is left out. At a charge of −2 or above, the vacancy's holes can bond the anions around it in many ways. So further starting structures brought those anions together, or moved one towards the empty site. The most promising new structures, if any, were also relaxed in r²SCAN, and count where it finds them clearly lower. A still lower one isn't ruled out. (+1/0) lies inside r²SCAN's own valence band, and is in the gap only if it really stays put while that edge moves to HSE06's.", "These further numbers aren't settled. States at a charge of −2 and −4 aren't counted, since the whole cell rearranged. If they are counted, then by r²SCAN's own states, at +1, 0, −1, −2, −3 and −4, (0/−2) lies 3.08 eV above the valence-band top, (−2/−3) lies 3.18 eV below the conduction-band bottom and (−3/−4) lies 3.17 eV below the conduction-band bottom. A rearranged cell's energy may include the 0.27 eV that the perfect supercell gains too. The formation energy in mid-gap is then 5.50 eV, under the conditions of growth that favour the defect most.", "The remaining notes are on the crystal's structure and ground state.", "The crystal lies 8 meV per atom above another structure of this formula, one from the Materials Project in space group P2_1/c."], "on_the_method": {"known_error": "This sort of defect wasn't checked systematically, but donors' levels deeper than 0.1 eV were 0.4 eV from measured ones on average, and anion vacancies' 0.6 eV; formation energies were 0.5 eV off for Schottky and Frenkel pairs, nearly all in halides, and a like calculation of neutral oxygen vacancies was 0.8 eV off."}}, "run_times": {"this_property": ["Our DFT code, r²SCAN single point (18 atoms, 36 k-points): 18 s on 4 vCPUs (Intel Xeon).", "Our DFT code, HSE06 single point (18 atoms, 24 k-points): 50 s on 16 vCPUs (Intel Xeon).", "Our DFT code, r²SCAN single point with band energies (18 atoms, 72 k-points, bands at 4 k-points): 64 s on 4 vCPUs (Intel Xeon).", "Our DFT code, r²SCAN DFPT Γ-point phonons, permittivity and Born charges with their ground state (18 atoms, 36 k-points, further k-points of its own for the field's response): 63 s on 16 vCPUs (AMD EPYC).", "pydefect, finite-size charge corrections, 42 runs: 2 to 5 s each on 4 vCPUs, summing to 1.8 min.", "Its runs, timed or not, include those on the perfect crystal, and any on an element, but not those behind its hull of competing phases."]}}